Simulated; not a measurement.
{"formula": "MnCoNiAl", "space_group": "F-43m", "property": "relaxed structure and formation energy", "method": {"name": "r²SCAN", "program": "dft", "known_error": "On magnetic metals in our tests, it missed measured formation enthalpies by 0.08 eV per atom and volumes by 2% on average. Its competing phases and elements may have used any of our builds. Put on one zero, their energies agreed within 0.13 meV per atom in nine of ten, but about one magnetic run in fifty ended in another state."}, "notes": ["A learned potential took the relaxation's first steps, and DFT finished it. No distortion of lower symmetry was looked for, except any that an order of spins or orbitals brings, so the crystal may be unstable against one.", "The hull is built from a list of measured and predicted phases of these elements, in the same method. Most of those were relaxed by a learned potential and then loosely by DFT, which in a few left the potential's cell as it was.", "In our tests the cohesive energies of 22 transition metals missed by 0.4 eV per atom on average, and a compound carries its elements' errors in proportion.", "The states at the Fermi level are averaged over about 0.1 eV.", "Our list of phases has no other structure of this formula, so none was compared.", "r²SCAN puts the magnetic metals Cr, Fe and Co too low in energy beside many of their compounds, so one that has been made can seem unstable, most of all where that element is among its competing phases. In our tests, the formation energies of CoSb, Co₂P, Zr₂Co, HfCo₂, FeGe, FeSi and Cr₃Si lay about 0.1 to 0.2 eV per atom above measured ones, but those of Pt's alloys with Cr or Fe (CrPt₃, FePt, FePt₃ and Fe₃Pt) lay about as far below.", "r²SCAN can give a metal moments that are too large, or that the real one lacks, and can choose the wrong order."], "structure": {"cell": {"a": 5.731}, "sites": [["Mn", "4a", 0, 0, 0], ["Co", "4c", 0.25, 0.25, 0.25], ["Ni", "4d", 0.75, 0.75, 0.75], ["Al", "4b", 0.5, 0.5, 0.5]], "relaxed_in": "r²SCAN", "before_relaxation": {"source": "a calculated one from the Open Quantum Materials Database", "space_group": "F-43m", "cell": {"a": 5.743}, "sites": [["Mn", "4a", 0, 0, 0], ["Co", "4c", 0.25, 0.25, 0.25], ["Ni", "4d", 0.75, 0.75, 0.75], ["Al", "4b", 0.5, 0.5, 0.5]]}}, "values": {"formation_energy_eV_per_atom": -0.499, "energy_above_hull_meV_per_atom": 0, "cohesive_energy_eV_per_atom": 4.55, "band_gap_eV": 0.0, "states_at_fermi_level_per_eV_per_atom": 0.2, "unenhanced_sommerfeld_coefficient_mJ_per_K2_per_mol_of_atoms": 0.46, "density_g_per_cm3": 7.04, "volume_Å3_per_atom": 11.76, "magnetic_order": "ferromagnetic", "kind_of_order_is_decided_in_this_method": true, "net_moment_μB_per_formula_unit": 5.0, "dimensions_of_bonding": 3, "is_polar": false, "nearest_neighbours_Å": {"Co–Al": 2.48, "Mn–Co": 2.48, "Mn–Ni": 2.48}, "neighbours": {"Mn": "4 Co at 2.48 Å, 4 Ni at 2.48 Å and 6 Al at 2.87 Å", "Co": "4 Al at 2.48 Å, 4 Mn at 2.48 Å and 6 Ni at 2.87 Å", "Ni": "4 Mn at 2.48 Å, 4 Al at 2.48 Å and 6 Co at 2.87 Å", "Al": "4 Co at 2.48 Å, 4 Ni at 2.48 Å and 6 Mn at 2.87 Å"}, "lowest_mixture_of_other_formulas": [{"formula": "CoNiAl2", "space_group": "Fm-3m", "share_of_atoms": 0.5, "formation_energy_eV_per_atom": -0.613, "structure_is_by_analogy": true}, {"formula": "Mn8Co3Ni5", "space_group": "Pm-3m", "share_of_atoms": 0.4, "formation_energy_eV_per_atom": -0.282, "structure_is_from": "our own calculations"}, {"formula": "MnCo2", "space_group": "Cmmm", "share_of_atoms": 0.05, "formation_energy_eV_per_atom": -0.151, "structure_is_from": "our own calculations"}, {"formula": "Mn2Co", "space_group": "I4/mmm", "share_of_atoms": 0.05, "formation_energy_eV_per_atom": -0.227, "structure_is_from": "our own calculations"}], "energy_above_that_mixture_meV_per_atom": -61}, "measured": ["Measured on MnAlCoNi (alloy, Pm-3m): saturation moment per atom 1.17 μB (0 K, VSM at 1.5 T).", "Measured on MnAlCoNi (alloy, Pm-3m): saturation moment per atom 1.175 μB (5 K, magnetisation isotherm to 50 kOe)."], "notes_on_the_results": {"notes": ["The formation energy is relative to antiferromagnetic δ-Mn (lower in r²SCAN than its usual form), ferromagnetic fcc Co (lower in r²SCAN than its usual form), ferromagnetic fcc Ni and fcc Al.", "The relaxed crystal is itself among the listed phases, one from OQMD."]}, "run_times": {"relaxation_and_ground_state": ["The learned potential PET-OMat, first guess at the structure, which DFT may not use (4 atoms): 12 s on 4 vCPUs (AMD EPYC).", "r²SCAN single point, 11 runs (spin-polarised): from 6 s (4 atoms, 6×6×6 k-mesh) to 33 s (16 atoms, 256 k-points, light settings) on 4 vCPUs (AMD EPYC), summing to 3.2 min.", "r²SCAN single point, 2 runs (spin-polarised): 14 s (16 atoms, 256 k-points, light settings) and 15 s (8 atoms, 864 k-points) on 16 vCPUs (AMD EPYC).", "r²SCAN relaxation (4 atoms, 9×9×9 k-mesh, spin-polarised, 5 steps): 11 s on 4 vCPUs (AMD EPYC).", "r²SCAN relaxation, 3 runs (spin-polarised): from 9 s (4 atoms, 16×16×16 k-mesh, 2 steps) to 10 s (8 atoms, 392 k-points, 6 steps) on 16 vCPUs (AMD EPYC), summing to 29 s.", "r²SCAN single point with band energies, 2 runs (4 atoms, 16×16×16 k-mesh, spin-polarised): 20 s (bands at 5 k-points) and 29 s (bands at 145 k-points) on 4 vCPUs (AMD EPYC).", "Together these used 33 vCPU-minutes."]}}